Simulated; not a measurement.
{"formula": "ZnTe", "space_group": "F-43m", "property": "point defect", "of": {"defect": "Zn vacancy"}, "method": {"name": "r²SCAN+rVV10 supercell at one k-point, searched from several starting structures in PBEsol, corrected for its size, and set against HSE06's band edges, with the energies of the states that are stable or nearly so from a larger supercell of 128 atoms", "program": "VASP 6.6.1, with our DFT code for the band edges and the permittivity, and pydefect 0.10.1 for the correction", "known_error": "This sort of defect wasn't checked systematically, but donors' levels deeper than 0.1 eV were 0.4 eV from measured ones on average, and anion vacancies' 0.6 eV, and localised holes were up to 0.8 eV too deep; formation energies were 0.5 eV off for Schottky and Frenkel pairs, nearly all in halides, and a like calculation of neutral oxygen vacancies was 0.8 eV off; those tests had no larger supercell."}, "notes": ["Charges from +2 to −2 were calculated, in a supercell of 54 atoms whose images lie 12.9 Å apart. There, at one mean-value k-point, away from Γ, VASP relaxed ten defect structures with PBEsol, and then, with r²SCAN+rVV10, the best at each charge that the defect held. A relaxation stops, often at its first step in the second functional, once it is predicted to gain under 4 meV more in the first or 8 meV in the second, and that gain is counted. One that runs out of steps may have up to 50 meV left. The size correction (after Kumagai and Oba) uses a static permittivity of 10.3.", "At a charge of 0 or above, the vacancy's holes can bond the anions around it in many ways. So further starting structures brought those anions together, or moved one towards the empty site. The most promising new structures, if any, were also relaxed in r²SCAN+rVV10, and count where it finds them clearly lower. A still lower one isn't ruled out.", "The remaining notes are on the crystal's structure and ground state.", "The gap in r²SCAN+rVV10 is typically 20 to 30% too narrow, by our tests.", "With spin–orbit coupling a gap in r²SCAN+rVV10 is usually too narrow, so it needn't be nearer the real one than the gap without."], "caution": "Some of these results are doubtful; see the notes after them.", "values": {"host_band_gap_eV": 2.32, "stable_charges": [0, -1, -2], "further_charges_may_be_stable": true, "transition_levels": [{"charges": "0/-1", "above_valence_band_eV": null, "below_conduction_band_eV": null}, {"charges": "-1/-2", "above_valence_band_eV": 0.66, "below_conduction_band_eV": 1.66}], "formation_energy_with_fermi_level_at_valence_band_top_eV": {"+2": 2.2, "0": null, "-1": 1.88, "-2": 2.54}, "formation_energy_with_fermi_level_in_mid_gap_eV": 0.22, "growth_for_these_energies": {"favours_the_defect": "most", "chemical_potentials_from_elements_at_0_K_eV": {"Zn": -1.07}, "in_equilibrium_with": ["elemental Te"]}, "opposite_growth": {"chemical_potentials_from_elements_at_0_K_eV": {"Zn": 0.0}, "in_equilibrium_with": ["elemental Zn"], "adds_to_formation_energy_eV": 1.07}, "unpaired_electrons": {"-1": 1, "-2": 0}}, "structure": {"cell": {"a": 6.082}, "sites": [["Zn", "4a", 0, 0, 0], ["Te", "4c", 0.25, 0.25, 0.25]], "relaxed_in": "r²SCAN+rVV10", "starting_structure": "a measured one from the Crystallography Open Database"}, "ground_state": {"method": "r²SCAN+rVV10", "program": "our DFT code", "energy_above_hull_meV_per_atom": 0, "magnetic_order": "none"}, "notes_on_the_results": {"notes": ["Aligned by the mean electrostatic potential, HSE06's valence-band top lies 0.26 eV below r²SCAN+rVV10's, and its conduction-band bottom 0.22 eV above r²SCAN+rVV10's, whose gap is 1.84 eV with the supercell's settings. These values leave out spin–orbit coupling, which narrows the ground state's gap by 0.28 eV. Unless it is said below, a deep level stays put while those edges move, so its depth changes by that edge's shift.", "With r²SCAN+rVV10, VASP also relaxed the states that are stable or nearly so in a larger supercell, of 128 atoms whose images lie 17.2 Å apart, and corrected them likewise. That changed their energies by +0.04 eV at −1 with the hole trapped and 0.00 eV at −2. The results include those changes, while the structures, the relaxation that follows a capture and any other state's energy are the first cell's. Counting from the valence-band top, the first cell alone gave (0/−1) not settled; (−1/−2) at 0.70 eV.", "The level (0/−1) isn't given: a further hole may well be held like the one before it, but this method can't show how deeply. At the level (−1/−2) the hole is localised on and around one Te (one with 3 Zn neighbours), though it is at the point of spreading. Its energy is taken from the orbital that it empties, in the distorted cell with that orbital filled, since r²SCAN would spread it out, and moves with the valence-band top from r²SCAN to HSE06. It isn't known whether the defect can turn positive.", "At a charge of −2, its 4 nearest Te (at first 2.63 Å away) move about 0.15 Å inwards. At a charge of −1 the defect has the localised hole. 35% of its orbital is on one Te, with 26% in all on two more Te, up to 4.4 Å away. The first Te's 3 bonds to Zn, of 2.58 Å, lengthen by between 0.04 and 0.06 Å. The Te moves 0.26 Å relative to those neighbours.", "At a charge of +2 it or the atoms near it can rearrange, but the best such structure that was found misses being stable by 0.40 eV where it comes nearest: one Te atom nearby moves 3.1 Å, into the empty site, and then has 3 Te at 2.86 to 2.92 Å.", "The following capture's numbers are only for information, and aren't settled, since the carrier is loosely trapped, and in GaN such a one's emission came out 0.8 eV too low. At a charge of −1 the defect can capture an electron from the conduction-band bottom, which frees 1.66 eV. The atoms then move, by 4.2 amu^½ Å in mass-weighted distance, and give 0.31 eV to phonons, so the emission peaks at 1.35 eV. Of that relaxation, 0.07 eV is the correction for the cell's size, mostly for the ions' polarisation beyond it. The motion and its forces are only those within the cell. By the forces that set off that motion, the phonons' mean energy is 14 meV, and so the Huang–Rhys factor is 21. That makes the band 0.16 eV wide at half its height in the cold, and 0.30 eV at 300 K. The two states' parabolas cross 1.5 eV up, which is the classical barrier to capture without light. Any error in HSE06's gap passes into these energies.", "These further numbers aren't settled. By r²SCAN+rVV10's own states, at +2, +1 and −2, without the trapped one, (+2/−2) lies 0.08 eV above the valence-band top.", "These numbers aren't settled, and are only for information. With the Fermi level at the valence-band top, the formation energy came out at 1.80 eV or less at a charge of 0. A bound isn't a run's energy, but that of the next charge with a weakly bound carrier added.", "With the Fermi level at the valence-band top, the formation energy is 3.04 eV at a charge of +1. By these runs that charge is never stable, and in a larger cell the defect may not keep it.", "With the Fermi level less than 1.05 eV below the conduction-band bottom its energy is below zero, so it would form until it had pushed the Fermi level back.", "In GaN, two holes that spread as far over their neighbours as this one still came out about 0.2 eV too deep in the larger supercell. Only the nearest neighbours are listed, so longer bonds may be left out."]}, "run_times": {"this_property": ["Our DFT code, r²SCAN single point, 2 runs (2 atoms): 4 s (6×6×6 k-mesh) and 5 s (9×9×9 k-mesh) on 4 vCPUs (AMD EPYC).", "Our DFT code, r²SCAN single point with band energies, 3 runs (2 atoms): from 3 s (6×6×6 k-mesh, bands at 9 k-points) to 4 s (6×6×6 k-mesh, bands at 45 k-points) on 4 vCPUs (AMD EPYC), summing to 10 s.", "Our DFT code, HSE06 single point with band energies (2 atoms, 6×6×6 k-mesh, bands at 3 k-points): 14 s on 16 vCPUs (AMD EPYC).", "Our DFT code, r²SCAN DFPT Γ-point phonons, permittivity and Born charges with their ground state (2 atoms, 7×7×7 k-mesh, further k-points of its own for the field's response): 13 s on 4 vCPUs (AMD EPYC).", "pydefect, finite-size charge corrections, 13 runs: 2 to 3 s each on 4 vCPUs, summing to 28 s.", "Its runs, timed or not, include those on the perfect crystal, and any on an element, but not those behind its hull of competing phases."]}}